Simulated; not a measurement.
{"formula": "VO2", "space_group": "Pnma", "property": "a calculation that gave no result", "of": {"calculation": "a swap", "settings": {"elements": "electronegative"}}, "method": {"name": "a swap, for the crystal as relaxed in r²SCAN+U (U = 1 eV on V)", "program": "dft"}, "notes": ["The remaining notes are on the crystal's structure and ground state.", "A crystal with this formula and space group has been made, but this one began from another, predicted structure, and needn't have the same arrangement of atoms.", "r²SCAN+U can choose the wrong magnetic order, or give one to a crystal that really has none.", "A U can give moments to a compound with one d electron that really has none, as it does the metal SrVO₃, and VO₂, whose ions really pair."], "caution": "Some of these results are doubtful; see the notes after them.", "structure": {"cell": {"a": 5.634, "b": 3.65, "c": 8.867}, "sites": [["V", "4c", -0.0284, 0.25, 0.1321], ["O", "4c", 0.203, 0.25, 0.2884], ["O", "4c", 0.4481, 0.25, 0.5818]], "relaxed_in": "r²SCAN+U (U = 1 eV on V)", "starting_structure": "a calculated one from the Alexandria database"}, "ground_state": {"method": "r²SCAN+U", "program": "dft", "energy_above_hull_meV_per_atom": 29, "magnetic_order": "ferromagnetic"}, "notes_on_the_results": {"notes": ["Those differ slightly, which adds to the error of any difference between the runs, and can by itself fail a check.", "The calculation didn't finish.", "The remaining notes are on the crystal's structure and ground state.", "The crystal's relaxation moved far from the starting structure.", "The crystal lies 29 meV per atom above another structure of this formula, one from our own calculations in space group P2_1/c.", "Another structure of this formula, a measured one (COD 3000344) in space group P2_1/c, lies 20 meV per atom below the crystal.", "The gap depends on the magnetic order: on the k-points of the final runs in r²SCAN+U, an order with opposed spins at +13.6 meV per V has a gap about 0.5 eV wider than the given order's."]}, "run_times": {"this_calculation": ["The learned potential PET-OMat, relaxations of a supercell with an antisite pair (72 atoms, 4 defect positions): 83 s on 16 vCPUs (Intel Xeon).", "r²SCAN+U relaxation in a fixed cell (72 atoms, 16 k-points, spin-polarised, 26 steps): 13 min on 16 vCPUs (AMD EPYC).", "r²SCAN+U single point, 5 runs (spin-polarised): from 8 s (12 atoms, 288 k-points) to 1.9 min (72 atoms, 16 k-points) on 16 vCPUs (AMD EPYC), summing to 5.7 min.", "r²SCAN+U single point (12 atoms, 96 k-points, spin-polarised): 16 s on 4 vCPUs (AMD EPYC).", "r²SCAN+U relaxation in a fixed cell, with its SCF unconverged, 2 runs (72 atoms, 16 k-points, spin-polarised): 21 min and 42 min (9 steps) on 16 vCPUs (AMD EPYC).", "r²SCAN+U relaxation in a fixed cell (72 atoms, 16 k-points, spin-polarised, 29 steps): 3.2 h on 32 vCPUs (AMD EPYC).", "r²SCAN+U relaxation in a fixed cell (72 atoms, 16 k-points, spin-polarised, 27 steps): 92 min on 16 vCPUs (AMD EPYC).", "r²SCAN+U relaxation in a fixed cell, unfinished (72 atoms, 16 k-points, spin-polarised): 5.0 h on 32 vCPUs (AMD EPYC).", "Together these used 309 vCPU-hours."]}}